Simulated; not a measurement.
{"formula": "Sr2IF3", "space_group": "C2/m", "property": "spin–orbit splittings at the band edges", "method": {"name": "r²SCAN with spin–orbit coupling", "program": "dft", "known_error": "In our tests on 11 semiconductors with no atom heavier than tellurium, r²SCAN's split-off energies were typically 5% under the measured ones (in Carrier and Wei, arXiv:cond-mat/0403409), while its gaps are usually too narrow, and its spin splittings have had only one test against measurement (Sakano et al., arXiv:1205.3005)."}, "notes": ["The bands, and so the gap, were made self-consistent with spin–orbit coupling, with no atom moved.", "The crystal has an inversion, which with time reversal keeps every level twofold, so no band's spins are split.", "Coordinates of k are in the reciprocal axes of the conventional cell.", "The remaining notes are on the crystal's structure and ground state.", "The gap of a halide in r²SCAN is typically 25 to 35% too narrow, by our tests.", "With spin–orbit coupling a gap in r²SCAN is usually too narrow, so it needn't be nearer the real one than the gap without."], "values": {"r²SCAN_gap_without_the_coupling_eV": 4.77, "r²SCAN_gap_with_the_coupling_eV": 4.59, "valence_top_at": "zone-boundary point k = (0, 0, 0.5)", "conduction_bottom_at": "Γ", "valence_spin_splitting_meV": 0, "valence_spin_splitting_coefficient_α_eV_Å": 0, "conduction_spin_splitting_meV": 0, "conduction_spin_splitting_coefficient_α_eV_Å": 0}, "structure": {"cell": {"a": 14.877, "b": 4.155, "c": 9.273, "beta": 112.56}, "sites": [["Sr", "4i", 0.0135, 0, 0.2301], ["Sr", "4i", 0.3325, 0, 0.3971], ["I", "4i", 0.3556, 0, 0.928], ["F", "4i", 0.1151, 0, 0.6813], ["F", "4i", 0.1767, 0, 0.4346], ["F", "4i", 0.4763, 0, 0.6387]], "relaxed_in": "r²SCAN", "starting_structure": "a calculated one from the Alexandria database"}, "ground_state": {"method": "r²SCAN", "program": "dft", "energy_above_hull_meV_per_atom": 57, "magnetic_order": "none"}, "notes_on_the_results": {"notes": ["Without the coupling, neither edge is a threefold level that lies clear of the other bands, so no split-off energy is given."]}, "run_times": {"this_property": ["r²SCAN+SOC single point with band energies (12 atoms, 36 k-points, with a search for the band edges over many further k-points): 8 s on 16 vCPUs (AMD EPYC)."]}}